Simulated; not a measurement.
{"formula": "BaAl4Te7", "space_group": "Pc", "property": "effective masses", "method": {"name": "r²SCAN+rVV10 without spin–orbit coupling or phonons, as the bare bands' conductivity masses, averaged over each edge's carriers at 300 K", "program": "The DFT code and BoltzTraP2 26.3.1", "known_error": "In our tests against HSE06 with spin–orbit coupling, r²SCAN's mean masses were 8% off for the electrons of 12 semiconductors and 13% off for the holes of nine, which were mostly too light."}, "notes": ["A carrier's mass is the harmonic mean over directions.", "The distance to the next band is the least at one k-point, among the states within 0.1 eV of the edge.", "Spin–orbit coupling on its heavy atoms can change the masses markedly.", "The remaining notes are on the crystal's structure and ground state.", "The gap in r²SCAN+rVV10 is typically 20 to 30% too narrow, by our tests.", "With spin–orbit coupling a gap in r²SCAN+rVV10 is usually too narrow, so it needn't be nearer the real one than the gap without."], "caution": "The crystal's structure or ground state is in some doubt; see the notes after the results.", "values": {"electron_mass_mₑ": 0.38, "electron_masses_by_direction_mₑ": {"at 3° from a": 0.17, "along b": 0.81, "at 3° from the normal to the ab plane": 1.1}, "electron_density_of_states_mass_mₑ": 0.53, "effective_density_of_conduction_states_at_300_K_per_cm3": 9.7e+18, "conduction_bottom_at": "Γ", "distance_to_the_next_conduction_band_eV": 0.18, "hole_mass_mₑ": 1.5, "hole_masses_by_direction_mₑ": {"at 13° from a": 0.8, "along b": 1.9, "at 13° from the normal to the ab plane": 3.6}, "hole_density_of_states_mass_mₑ": 1.9, "effective_density_of_valence_states_at_300_K_per_cm3": 6.6e+19, "valence_top_at": "Γ", "distance_to_the_next_valence_band_eV": 0.0}, "structure": {"cell": {"a": 8.322, "b": 7.109, "c": 15.962, "beta": 121.34}, "sites": [["Ba", "2a", 0, 0.1745, 0], ["Al", "2a", 0.0797, 0.3385, 0.3267], ["Al", "2a", 0.33, 0.1393, 0.8243], ["Al", "2a", 0.5588, 0.3281, 0.308], ["Al", "2a", 0.5788, 0.487, 0.0493], ["Te", "2a", 0.0012, 0.0114, 0.78], ["Te", "2a", 0.2392, 0.4859, 0.7427], ["Te", "2a", 0.2533, 0.3973, 0.5125], ["Te", "2a", 0.4503, 0.0096, 0.2171], ["Te", "2a", 0.5817, 0.1333, 0.0108], ["Te", "2a", 0.7528, 0.4773, 0.7466], ["Te", "2a", 0.7918, 0.3413, 0.4964]], "relaxed_in": "r²SCAN+rVV10", "starting_structure": "a calculated one from the Open Quantum Materials Database"}, "ground_state": {"method": "r²SCAN+rVV10", "program": "dft", "energy_above_hull_meV_per_atom": 28, "magnetic_order": "none"}, "notes_on_the_results": {"notes": ["The remaining notes are on the crystal's structure and ground state.", "The ground state's band edges weren't searched for again with spin–orbit coupling, so its gap with that may be too wide."]}, "run_times": {"this_property": ["r²SCAN+rVV10 single point with band energies, 7 runs (24 atoms, 18 k-points): from 14 s (bands at 1 k-point) to 3.7 min (bands at 320 k-points) on 16 vCPUs, summing to 11 min.", "BoltzTraP2, band interpolation and Boltzmann transport (24 atoms, 12 bands, 702 irreducible k-points): 16 s on 4 vCPUs (AMD EPYC).", "Together these used 3.1 vCPU-hours."]}}